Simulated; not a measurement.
{"formula": "Y2ZnGa9", "space_group": "P4/mmm", "property": "relaxed structure and formation energy", "method": {"name": "r²SCAN", "program": "dft", "known_error": "On alloys and other crystals with few anions or none in our tests, it missed measured formation enthalpies by 0.05 eV per atom and volumes by 1.5% on average. Its competing phases and elements may have used any of our builds. Put on one zero, their energies agreed within 0.13 meV per atom in nine of ten, but about one magnetic run in fifty ended in another state."}, "notes": ["The hull is built from a list of measured and predicted phases of these elements, in the same method. Most of those were relaxed by a learned potential and then loosely by DFT, which in a few left the potential's cell as it was.", "In our tests the cohesive energies of 22 transition metals missed by 0.4 eV per atom on average, and a compound carries its elements' errors in proportion.", "The states at the Fermi level are averaged over about 0.1 eV.", "A label such as Ga1 counts that element's sites, in the structure's order.", "The formation energy is relative to hcp Y (ferromagnetic in r²SCAN, unlike the real metal; the moments lower that metal by about 40 meV per Y atom), hcp Zn and α-Ga.", "Our list of phases has no other structure of this formula, so none was compared."], "structure": {"cell": {"a": 4.246, "c": 12.315}, "sites": [["Y", "2g", 0, 0, 0.3232], ["Zn", "1a", 0, 0, 0], ["Ga", "1c", 0.5, 0.5, 0], ["Ga", "2e", 0, 0.5, 0.5], ["Ga", "2h", 0.5, 0.5, 0.3465], ["Ga", "4i", 0, 0.5, 0.1441]], "relaxed_in": "r²SCAN", "before_relaxation": {"source": "a calculated one from the Alexandria database", "space_group": "P4/mmm", "cell": {"a": 4.28, "c": 12.472}, "sites": [["Y", "2g", 0, 0, 0.3273], ["Zn", "1a", 0, 0, 0], ["Ga", "1c", 0.5, 0.5, 0], ["Ga", "2e", 0, 0.5, 0.5], ["Ga", "2h", 0.5, 0.5, 0.3366], ["Ga", "4i", 0, 0.5, 0.1491]]}}, "values": {"formation_energy_eV_per_atom": -0.3, "energy_above_hull_meV_per_atom": 110, "cohesive_energy_eV_per_atom": 3.24, "band_gap_eV": 0.0, "states_at_fermi_level_per_eV_per_atom": 0.3, "unenhanced_sommerfeld_coefficient_mJ_per_K2_per_mol_of_atoms": 0.71, "density_g_per_cm3": 6.51, "volume_Å3_per_atom": 18.5, "magnetic_order": "none", "dimensions_of_bonding": 3, "is_polar": false, "nearest_neighbours_Å": {"Ga–Ga": 2.77, "Zn–Ga": 2.77, "Y–Ga": 3.02}, "neighbours": {"Y": "12 Ga (4 at 3.02, 4 at 3.04 and 4 at 3.06 Å) [cuboctahedron]", "Zn": "12 Ga (8 at 2.77 and 4 at 3.00 Å) [cuboctahedron]", "Ga1": "8 Ga at 2.77 Å and 4 Zn at 3.00 Å [cuboctahedron]", "Ga2": "8 Ga (4 at 2.84 and 4 at 3.00 Å) and 4 Y at 3.04 Å [cuboctahedron]", "Ga3": "8 Ga (4 at 2.84 and 4 at 3.27 Å) and 4 Y at 3.02 Å [cuboctahedron]", "Ga4": "2 Zn at 2.77 Å, 8 Ga (2 at 2.77, 4 at 3.00 and 2 at 3.27 Å) and 2 Y at 3.06 Å"}, "shortest_distances_of_other_pairs_Å": {"Y–Zn": 3.98}, "lowest_mixture_of_other_formulas": [{"formula": "YGa6", "space_group": "P4/nbm", "share_of_atoms": 0.7, "formation_energy_eV_per_atom": -0.345, "structure_is_from": "the Materials Project"}, {"formula": "YZn2Ga2", "space_group": "I4/mmm", "share_of_atoms": 0.208, "formation_energy_eV_per_atom": -0.524, "structure_is_by_analogy": true}, {"formula": "Y3Ga8", "space_group": "C2/m", "share_of_atoms": 0.092, "formation_energy_eV_per_atom": -0.64, "structure_is_by_analogy": true}], "energy_above_that_mixture_meV_per_atom": 110}, "notes_on_the_results": {"notes": ["DFT reaches this structure both by itself and after a learned potential has taken the relaxation's first steps. No distortion of lower symmetry was looked for, except any that an order of spins or orbitals brings, so the crystal may be unstable against one.", "No moments survive from a start with parallel spins."]}, "run_times": {"relaxation_and_ground_state": ["The learned potential PET-MAD, first guess at the structure, which DFT may not use (12 atoms): 18 s on 4 vCPUs (AMD EPYC).", "r²SCAN single point, 5 runs (12 atoms): from 12 s (128 k-points, light settings) to 21 s (384 k-points) on 4 vCPUs (Intel Xeon), summing to 87 s.", "r²SCAN relaxation, 2 runs (12 atoms): 8 s (243 k-points, 8 steps) and 13 s (384 k-points, 5 steps) on 16 vCPUs.", "r²SCAN relaxation (12 atoms, 100 k-points, 5 steps): 32 s on 4 vCPUs (Intel Xeon).", "r²SCAN single point with band energies (12 atoms, 196 k-points, bands at 121 k-points): 10 s on 16 vCPUs (Intel Xeon).", "Together these used 17 vCPU-minutes."]}}